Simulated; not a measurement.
{"title": "On α-AlF₃(11-20), one Al atom takes 1 NMe₂ in exchange for the surface's halide", "sort": "ligand exchange", "process": "A model of a step in thermal atomic layer etching. Materials and reagents are varied systematically, so this pair needn't be a known or workable etch.", "surface": "α-AlF₃(11-20). The reacting atom is one of the top Al atoms, chosen for its low coordination. It starts with 5 F as neighbours, of which 1 F is terminal.", "notation": "Each energy is that of its equation's right side less the left, so it's negative where energy is released. What isn't in square brackets is a gas. NMe₂ is dimethylamide.", "series": [{"series": "On fluorides and fluorinated surfaces, a metal atom takes 1 NMe₂ in exchange for the surface's halide", "what_changes": "the surface", "here": "α-AlF₃(11-20)"}, {"series": "On surfaces of AlF₃, a metal atom takes 1 NMe₂ in exchange for the surface's halide", "what_changes": "the face or the site", "here": "α-AlF₃(11-20)"}, {"series": "On α-AlF₃(11-20), one Al atom takes 1 of an anionic ligand in exchange for the surface's halide", "what_changes": "the ligand", "here": "NMe₂"}, {"series": "On α-AlF₃(11-20), one Al atom takes one NMe₂ after another", "what_changes": "their number", "here": 1}], "method": {"slab": "The slab was cut from the crystal, at r²SCAN+rVV10's lattice, as a stoichiometric and nonpolar one whose ending the learned potential PET-MAD chose. Both its sides were relaxed in r²SCAN+rVV10 before its lowest atoms were held. For this record DFT relaxed all but the 20 held atoms of the slab's 128 (Al₃₂F₉₆), in a periodic cell of 11.85 by 12.49 Å at 69° (1.39 nm²) that is 30 Å high.", "dft": "Plane-wave PAW DFT in our DFT code, with a cutoff of 570 eV (around which the plane waves fade out), the Γ point alone, Gaussian smearing of 0.02 eV and a dipole correction. Each gas is one molecule in a box, at the same cutoff. Structures were converged on r²SCAN+rVV10's own forces, to 0.03 eV/Å unless a doubt says otherwise, by our optimiser, in which a learned potential only chooses the next point. Each energy is then a single point with a search for lower electronic states, magnetic ones included. The values in HSE06-D3(BJ), rev-vdW-DF2, RPBE and ωB97M-V are such single points on r²SCAN+rVV10's structures, and not those methods' own minima or saddles. RPBE has no dispersion term, so can put a state that dispersion binds, as it does a large adsorbed molecule, far too high.", "search": "Each changed surface was searched with the potential PET-MAD-S 1.6, learned from r²SCAN without spin, with D3(BJ) added, in 144 to 480 relaxations from random starts, short hot dynamics, ligands placed anew and hops of anions. Only forms in which every ligand is whole and bonded to the reacting atom, and no other metal atom has moved by over 1.6 Å, were counted. Those counts include a deeper search, from new starts and with more moves of anions, for the surface without its Al atom and 3 F. The vacancy was also searched without the limit on moves. Molecules' shapes and spins were searched with the learned potential OrbMol-v2. DFT relaxed the lowest one or few of each, and its own lowest is given. A lower form may exist.", "crystal": "The bulk crystal is AlF₃ in the space group R-3c, relaxed in r²SCAN+rVV10, with a 5×5×5 mesh of k-points."}, "known_errors": ["This sort missed our check against the temperatures at which chlorosilanes and TiCl₄ begin to etch fluoride powders, which tests only an order. Over 17 cases, the energy of an atom's whole removal from one flat face in r²SCAN+rVV10 put 28 of 38 like pairs (74%) in the measured order, where the mark was 75% and chance gives 50%. Those cases rest on seven slabs, and no other ligand or sort of surface was tested.", "A search with twice the effort and another seed led DFT to a form of one of the changed surfaces over 0.1 eV lower in 11 of 46 repeated cases (by up to 1.33 eV). Those repeats were made without any deeper search. On halides, slabs with 1.5 to 2.1 times the atoms changed 12 cases' energies by 0.076 eV on average (2.1% of their mean size), and by at most 0.22. VASP, on the same structures and where it found the same total moments, changed 26 cases' energies by 0.035 eV on average (1.3% of their mean size), and by at most 0.18. A finer k-mesh changed 24 cases' energies by 0.007 eV on average (0.2% of their mean size), and by at most 0.08.", "With two or more ligands on the atom, one search alone can miss a far lower form. ", "Molecules and crystals passed our check of the changes between like cases, against measured or tabulated enthalpies, which include the vibrations that these energies lack. r²SCAN+rVV10's mean errors, with their shares of the enthalpies' mean size, were 0.17 eV (5%) for 19 sublimations of halides, 0.10 eV (9%) for 13 gaseous dimers and adducts, 0.31 eV (33%) for 9 gas reactions that each exchange two to four F for Cl (half of it from InF₃ alone) and 0.33 eV (35%) for 4 reactions that form gaseous acetylacetonates. In the first two groups its values mostly lie above the enthalpies. On r²SCAN+rVV10's structures the four shares were 4, 8, 50 and 52% in HSE06-D3(BJ); 11, 10, 39 and 46% in rev-vdW-DF2; 43, 42, 41 and 53% in RPBE; 4, 5, 35 and 24% in ωB97M-V.", "Energies are electronic ones, extrapolated to no smearing, with no zero-point, thermal or entropy terms and no spin–orbit coupling. They hold for this slab and coverage, and the slab's size wasn't varied for this case.", "These are differences between minima. No barrier was calculated, nor any decomposition of the ligands, and each gas is the one written molecule, though some would condense or form larger ones."], "values": [{"quantity": "energy to take up the last ligand from its acid", "definition": "[the starting surface] + HNMe₂ → [the surface with 1 NMe₂ on its Al atom and 1 F fewer] + HF", "eV": {"r²SCAN+rVV10": 0.68, "HSE06-D3(BJ)": 0.63, "rev-vdW-DF2": 0.62, "RPBE": 1.17, "ωB97M-V": 0.6}, "agreement": "The 4 methods with dispersion agree on the sign, and span 0.08 eV, or 12% of r²SCAN+rVV10's value. RPBE, without dispersion, has the same sign as r²SCAN+rVV10."}, {"quantity": "energy for the atom to leave with its ligands", "definition": "[the surface with 1 NMe₂ on its Al atom and 1 F fewer] → [the surface without its Al atom and 3 F] + AlF₂(NMe₂)", "eV": {"r²SCAN+rVV10": 4.5, "HSE06-D3(BJ)": 4.1, "rev-vdW-DF2": 3.75, "RPBE": 1.98, "ωB97M-V": 4.32}, "agreement": "The 4 methods with dispersion agree on the sign, and span 0.75 eV, or 17% of r²SCAN+rVV10's value. RPBE, without dispersion, has the same sign as r²SCAN+rVV10."}, {"quantity": "energy for the atom to leave as its plain halide", "definition": "[the starting surface] → [the surface without its Al atom and 3 F] + AlF₃", "eV": {"r²SCAN+rVV10": 4.28, "HSE06-D3(BJ)": 3.91, "rev-vdW-DF2": 3.52, "RPBE": 2.24, "ωB97M-V": 4.06}, "agreement": "The 4 methods with dispersion agree on the sign, and span 0.76 eV, or 18% of r²SCAN+rVV10's value. RPBE, without dispersion, has the same sign as r²SCAN+rVV10."}, {"quantity": "energy of the whole removal from this site", "definition": "[the starting surface] + HNMe₂ → [the surface without its Al atom and 3 F] + AlF₂(NMe₂) + HF", "eV": {"r²SCAN+rVV10": 5.17, "HSE06-D3(BJ)": 4.74, "rev-vdW-DF2": 4.37, "RPBE": 3.16, "ωB97M-V": 4.92}, "agreement": "The 4 methods with dispersion agree on the sign, and span 0.80 eV, or 15% of r²SCAN+rVV10's value. RPBE, without dispersion, has the same sign as r²SCAN+rVV10."}, {"quantity": "energy of the vacancy's healing", "definition": "[the surface without its Al atom and 3 F] → [the surface without its Al atom and 3 F, with its other metal atoms free to change sites]", "eV": {"HSE06-D3(BJ)": -0.85, "rev-vdW-DF2": -0.84, "RPBE": -0.67, "ωB97M-V": -0.92}}, {"quantity": "energy of the whole removal from the bulk crystal", "definition": "[one Al atom's share of the bulk crystal] + HNMe₂ → AlF₂(NMe₂) + HF", "eV": {"r²SCAN+rVV10": 4.32, "HSE06-D3(BJ)": 3.97, "rev-vdW-DF2": 3.67, "RPBE": 2.73, "ωB97M-V": 4.12}, "agreement": "The 4 methods with dispersion agree on the sign, and span 0.65 eV, or 15% of r²SCAN+rVV10's value. RPBE, without dispersion, has the same sign as r²SCAN+rVV10."}, {"quantity": "dimerisation energy of the product", "definition": "2 AlF₂(NMe₂) → (AlF₂(NMe₂))₂", "eV": {"r²SCAN+rVV10": -3.12, "HSE06-D3(BJ)": -2.99, "rev-vdW-DF2": -2.79, "RPBE": -2.22, "ωB97M-V": -3.02}, "agreement": "The 4 methods with dispersion agree on the sign, and span 0.33 eV, or 11% of r²SCAN+rVV10's value. RPBE, without dispersion, has the same sign as r²SCAN+rVV10."}, {"quantity": "energy to take up the last ligand from another reagent", "definition": "[the starting surface] + Ga(NMe₂)₃ → [the surface with 1 NMe₂ on its Al atom and 1 F fewer] + GaF(NMe₂)₂", "eV": {"r²SCAN+rVV10": -0.06, "HSE06-D3(BJ)": -0.05, "rev-vdW-DF2": -0.08, "RPBE": 0.26, "ωB97M-V": -0.1}, "agreement": "The 4 methods with dispersion agree on the sign, and span 0.05 eV. RPBE, without dispersion, has the opposite sign to r²SCAN+rVV10."}, {"quantity": "energy of the whole removal from this site by that reagent", "definition": "[the starting surface] + Ga(NMe₂)₃ → [the surface without its Al atom and 3 F] + AlF₂(NMe₂) + GaF(NMe₂)₂", "eV": {"r²SCAN+rVV10": 4.44, "HSE06-D3(BJ)": 4.06, "rev-vdW-DF2": 3.67, "RPBE": 2.24, "ωB97M-V": 4.22}, "agreement": "The 4 methods with dispersion agree on the sign, and span 0.77 eV, or 17% of r²SCAN+rVV10's value. RPBE, without dispersion, has the same sign as r²SCAN+rVV10."}], "notes": ["The energies of leaving and removal are to the vacancy at the atom's own site. Adding the energy of healing gives them once its neighbours have moved."], "states": {"about": "All of these are r²SCAN+rVV10's, unless a key names another method. An atom's number is its place in the cell, and a bonded neighbour is any atom within about 1.3 times the sum of the covalent radii. A slab's gap and edges are those of the whole thin slab at its k-points, surface states and underside included, so they aren't the material's own. Where a molecule has no bound empty level, its LUMO is a state of its box. The dipole is the whole cell's, and is positive where its positive end is on top. Numbers differ from state to state. Positions are those of the reacting atom, its ligands and their bonded neighbours, or of the atoms around a vacancy, with the vacuum along +z.", "each": [{"state": "the starting surface", "formula": "Al₃₂F₉₆", "bonded_neighbours_Å": {"Al32": "F117 1.64, F90 1.76, F87 1.79, F86 1.81, F102 1.83"}, "bonds_that_tie_it_to_the_surface_Å": {"Al32": [1.76, 1.79, 1.81, 1.83]}, "bader_charges_e": {"Al32": 2.65}, "gap_eV": {"r²SCAN+rVV10": 7.12, "HSE06-D3(BJ)": 8.54}, "band_edges_from_the_vacuum_eV": {"r²SCAN+rVV10": {"highest_filled": -10.54, "lowest_empty": -3.43}, "HSE06-D3(BJ)": {"highest_filled": -11.74, "lowest_empty": -3.2}}, "dipole_e_Å": 0.0, "positions_Å": "Al32 2.21 5.83 14.37; F86 1.20 7.26 14.83; F87 0.74 5.15 13.60; F90 2.78 6.72 12.96; F102 3.07 4.34 13.75; F117 3.17 5.92 15.69"}, {"state": "the surface with 1 NMe₂ on its Al atom and 1 F fewer", "formula": "Al₃₂C₂H₆NF₉₅", "other_starts_relaxed_by_dft_lie_higher_by_eV": [0.25, 0.34, 0.64], "bonded_neighbours_Å": {"Al32": "F116 1.67, F89 1.76, F86 1.85, F101 1.86, N128 1.96"}, "bonds_that_tie_it_to_the_surface_Å": {"Al32": [1.76, 1.85, 1.86]}, "ligands'_bonds_to_metal_atoms_Å": ["NMe₂: N128–Al30 1.96, N128–Al32 1.96"], "rise_from_its_starting_place_Å": 0.0, "bader_charges_e": {"Al32": 2.61, "N128": -1.51, "sum over the ligands": -0.76}, "gap_eV": {"r²SCAN+rVV10": 5.7, "HSE06-D3(BJ)": 6.73}, "band_edges_from_the_vacuum_eV": {"r²SCAN+rVV10": {"highest_filled": -8.48, "lowest_empty": -2.79}, "HSE06-D3(BJ)": {"highest_filled": -9.26, "lowest_empty": -2.54}}, "dipole_e_Å": 0.5, "positions_Å": "Al30 0.13 8.63 14.37; Al32 2.27 5.90 14.37; F86 0.76 5.24 13.55; F89 2.74 6.76 12.91; F101 2.97 4.29 13.77; F116 3.59 5.99 15.39; N128 1.20 7.26 15.29; C129 2.05 8.10 16.20; C130 0.33 6.42 16.18; H131 2.81 8.62 15.63; H132 2.54 7.48 16.95; H133 1.43 8.84 16.72; H134 -0.43 5.90 15.60; H135 0.94 5.67 16.70; H136 -0.16 7.03 16.94"}, {"state": "HNMe₂", "formula": "C₂H₇N", "bonded_neighbours_Å": {"H1": "N2 1.01"}, "bader_charges_e": {"H1": 0.34, "N2": -1.03}}, {"state": "HF", "formula": "HF", "bonded_neighbours_Å": {"H1": "F2 0.92"}, "bader_charges_e": {"H1": 0.72, "F2": -0.72}}, {"state": "the surface without its Al atom and 3 F", "formula": "Al₃₁F₉₃", "other_starts_relaxed_by_dft_lie_higher_by_eV": [0.06, 0.1, 0.26, 0.53], "bonded_neighbours_Å": {"F113": "Al21 1.68", "F85": "Al16 1.67", "Al21": "F113 1.68, F88 1.82, F90 1.83, F87 1.83, F101 1.85, F89 1.87", "Al30": "F112 1.61, F73 1.71, F83 1.71, F108 1.75", "Al24": "F116 1.61, F106 1.71, F98 1.71, F104 1.71"}, "gap_eV": {"r²SCAN+rVV10": 6.67, "HSE06-D3(BJ)": 8.06}, "dipole_e_Å": 0.44, "positions_Å": "Al21 15.94 7.26 12.10; Al24 15.96 2.72 14.42; Al30 12.26 8.63 14.19; F85 12.39 5.20 13.55; F113 14.55 6.82 12.94"}, {"state": "AlF₂(NMe₂)", "formula": "AlC₂H₆NF₂", "bonded_neighbours_Å": {"Al1": "F2 1.64, F3 1.64, N4 1.75"}, "bader_charges_e": {"Al1": 2.54, "F2": -0.88, "F3": -0.88, "N4": -1.55}, "homo_lumo_gap_eV": {"r²SCAN+rVV10": 4.54, "HSE06-D3(BJ)": 5.19}, "positions_Å": "Al1 7.34 8.30 8.03; F2 6.17 8.47 9.17; F3 6.91 8.30 6.44; N4 9.01 8.14 8.49; C5 10.10 7.99 7.54; C6 9.47 8.13 9.87; H7 9.72 8.00 6.52; H8 10.64 7.04 7.70; H9 10.83 8.80 7.64; H10 10.18 8.95 10.06; H11 9.99 7.19 10.11; H12 8.63 8.24 10.56"}, {"state": "AlF₃", "formula": "AlF₃", "bonded_neighbours_Å": {"Al1": "F4 1.63, F3 1.63, F2 1.63"}, "bader_charges_e": {"Al1": 2.6, "F4": -0.87}}, {"state": "the surface without its Al atom and 3 F, with its other metal atoms free to change sites", "formula": "Al₃₁F₉₃", "other_starts_relaxed_by_dft_lie_higher_by_eV": [0.0, 0.1], "bonded_neighbours_Å": {"F88": "Al30 1.76, Al21 1.79", "F85": "Al16 1.80, Al30 1.84", "Al30": "F113 1.63, F88 1.76, F73 1.78, F85 1.84, F83 1.87", "F100": "Al24 1.64", "Al27": "F111 1.62, F108 1.68, F109 1.72, F107 1.72"}, "gap_eV": {"r²SCAN+rVV10": 6.77, "HSE06-D3(BJ)": 8.18}, "dipole_e_Å": 0.13}, {"state": "(AlF₂(NMe₂))₂", "formula": "Al₂C₄H₁₂N₂F₄", "bonded_neighbours_Å": {"Al1": "F3 1.65, F2 1.65, N16 1.93, N4 1.93", "Al13": "F15 1.65, F14 1.65, N4 1.93, N16 1.93"}, "bader_charges_e": {"Al1": 2.56, "Al13": 2.56, "F15": -0.88, "N16": -1.57}}, {"state": "Ga(NMe₂)₃", "formula": "GaC₆H₁₈N₃", "bonded_neighbours_Å": {"Ga1": "N11 1.81, N20 1.81, N2 1.81"}, "bader_charges_e": {"Ga1": 1.65, "N20": -1.27}}, {"state": "GaF(NMe₂)₂", "formula": "GaC₄H₁₂N₂F", "bonded_neighbours_Å": {"Ga1": "F2 1.76, N3 1.79, N12 1.79"}, "bader_charges_e": {"Ga1": 1.75, "F2": -0.75, "N12": -1.28}}]}, "run_times": ["r²SCAN+rVV10 relaxation in our DFT code, with the learned potential PET-MAD choosing the steps, 13 runs (124 to 136 atoms): 43 to 209 s each on 16 vCPUs (AMD EPYC, Intel Xeon).", "r²SCAN+rVV10 single point in our DFT code, with a search for lower electronic states, 13 runs (124 to 136 atoms): 50 to 236 s each on 16 vCPUs (AMD EPYC, Intel Xeon, Intel Xeon 6975P-C).", "search for low forms with the learned potential PET-MAD and D3(BJ), 5 runs (124 to 136 atoms): 1,479 to 3,736 s each on 16 vCPUs (AMD EPYC, Intel Xeon).", "search for low forms with the learned potential PET-MAD and D3(BJ) (128 atoms): 2,065 s on 32 vCPUs (Intel Xeon).", "rev-vdW-DF2 single point in our DFT code, with a search for lower electronic states, 4 runs (124 to 136 atoms): 34 to 92 s each on 16 vCPUs (AMD EPYC, Intel Xeon, Intel Xeon Platinum 8488C).", "RPBE single point in our DFT code, with a search for lower electronic states, 4 runs (124 to 136 atoms): 24 to 78 s each on 16 vCPUs (AMD EPYC, AMD EPYC 9755, Intel Xeon).", "HSE06-D3(BJ) single point in our DFT code, with a search for lower electronic states, 3 runs (124 to 128 atoms): 11 s each on one H200.", "ωB97M-V single point in our DFT code, with a search for lower electronic states, 3 runs (124 to 128 atoms): 23 to 42 s each on one H200.", "HSE06-D3(BJ) single point in our DFT code, with a search for lower electronic states (136 atoms): 20 s on one H100.", "ωB97M-V single point in our DFT code, with a search for lower electronic states (136 atoms): 31 s on one H100.", "search for a molecule's low forms with the learned potential OrbMol-v2, 7 runs (2 to 28 atoms): 16 to 105 s each on 8 vCPUs (AMD EPYC, Intel Xeon).", "r²SCAN+rVV10 relaxation of a molecule in our DFT code, with the learned potential OrbMol-v2 choosing the steps, 7 runs (2 to 28 atoms): 12 to 39 s each on 16 vCPUs (AMD EPYC).", "r²SCAN+rVV10 single point of a molecule in our DFT code, with a search for lower electronic states, 4 runs (2 to 12 atoms): 29 to 39 s each on 8 vCPUs (AMD EPYC).", "rev-vdW-DF2 single point of a molecule in our DFT code, with a search for lower electronic states, 4 runs (2 to 12 atoms): 18 to 26 s each on 8 vCPUs (AMD EPYC).", "RPBE single point of a molecule in our DFT code, with a search for lower electronic states, 4 runs (2 to 12 atoms): 9 to 16 s each on 8 vCPUs (AMD EPYC).", "HSE06-D3(BJ) single point of a molecule in our DFT code, with a search for lower electronic states, 3 runs (2 to 10 atoms): 19 to 29 s each on 8 vCPUs (AMD EPYC).", "ωB97M-V single point of a molecule in our DFT code, with a search for lower electronic states, 3 runs (2 to 10 atoms): 63 to 83 s each on 8 vCPUs (AMD EPYC).", "HSE06-D3(BJ) single point of a molecule in our DFT code, with a search for lower electronic states, 4 runs (12 to 28 atoms): 10 to 15 s each on one H200.", "ωB97M-V single point of a molecule in our DFT code, with a search for lower electronic states, 3 runs (12 to 28 atoms): 15 to 29 s each on one H200.", "r²SCAN+rVV10 single point of a molecule in our DFT code, with a search for lower electronic states, 3 runs (20 to 28 atoms): 35 to 44 s each on 16 vCPUs (AMD EPYC).", "rev-vdW-DF2 single point of a molecule in our DFT code, with a search for lower electronic states, 3 runs (20 to 28 atoms): 24 to 39 s each on 16 vCPUs (AMD EPYC, Intel Xeon).", "RPBE single point of a molecule in our DFT code, with a search for lower electronic states, 3 runs (20 to 28 atoms): 14 to 16 s each on 16 vCPUs (AMD EPYC).", "ωB97M-V single point of a molecule in our DFT code, with a search for lower electronic states (24 atoms): 20 s on one H100.", "r²SCAN+rVV10 single point of the bulk crystal in our DFT code, with a search for lower electronic states (8 atoms): 4 s on 16 vCPUs (AMD EPYC).", "rev-vdW-DF2 single point of the bulk crystal in our DFT code, with a search for lower electronic states (8 atoms): 4 s on 16 vCPUs (AMD EPYC).", "RPBE single point of the bulk crystal in our DFT code, with a search for lower electronic states (8 atoms): 3 s on 16 vCPUs (AMD EPYC).", "HSE06-D3(BJ) single point of the bulk crystal in our DFT code, with a search for lower electronic states (8 atoms): 42 s on 16 vCPUs (AMD EPYC).", "ωB97M-V single point of the bulk crystal in our DFT code, with a search for lower electronic states (8 atoms): 23 s on one H200."]}